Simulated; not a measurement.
{"formula": "GaSiSe", "space_group": "R-3m", "property": "effective masses", "method": {"name": "r²SCAN+rVV10 without spin–orbit coupling or phonons, as the bare bands' conductivity masses, averaged over each edge's carriers at 300 K", "program": "The DFT code and BoltzTraP2 26.3.1", "known_error": "In our tests against HSE06 with spin–orbit coupling, r²SCAN's mean masses were 8% off for the electrons of 12 semiconductors and 13% off for the holes of nine, which were mostly too light."}, "notes": ["A carrier's mass is the harmonic mean over directions.", "The distance to the next band is the least at one k-point, among the states within 0.1 eV of the edge.", "Coordinates of k are in the reciprocal axes of the conventional cell.", "The remaining notes are on the crystal's structure and ground state.", "The gap in r²SCAN+rVV10 is typically 20 to 30% too narrow, by our tests."], "values": {"electron_mass_mₑ": 0.21, "electron_mass_within_layers_mₑ": 0.21, "electron_density_of_states_mass_mₑ": 0.23, "effective_density_of_conduction_states_at_300_K_per_cm3": 2.7e+18, "conduction_bottom_at": "zone-boundary point k = (0, 0, 1.5)", "distance_to_the_next_conduction_band_eV": 0.45, "hole_mass_mₑ": 0.3, "hole_masses_by_direction_mₑ": {"in the ab plane": 1.2, "along c": 0.12}, "hole_density_of_states_mass_mₑ": 0.55, "effective_density_of_valence_states_at_300_K_per_cm3": 1e+19, "valence_top_at": "zone-boundary point k = (0, 0, 1.5)", "distance_to_the_next_valence_band_eV": 0.52}, "structure": {"cell": {"a": 3.801, "c": 33.32}, "sites": [["Ga", "6c", 0, 0, 0.2503], ["Si", "6c", 0, 0, 0.1785], ["Se", "6c", 0, 0, 0.3825]], "relaxed_in": "r²SCAN+rVV10", "starting_structure": "a calculated one, made by putting other elements into a structure from the Materials Project or the Crystallography Open Database and relaxing it with the learned potential PET-OMat"}, "ground_state": {"method": "r²SCAN+rVV10", "program": "dft", "energy_above_hull_meV_per_atom": 4, "magnetic_order": "none"}, "run_times": {"this_property": ["r²SCAN+rVV10 single point with band energies (6 atoms, 100 k-points, bands at 49 k-points): 10 s on 4 vCPUs (AMD EPYC).", "r²SCAN+rVV10 single point with band energies, 5 runs (6 atoms, 100 k-points): from 7 s (bands at 255 k-points) to 10 s (bands at 254 k-points) on 16 vCPUs (AMD EPYC), summing to 41 s.", "BoltzTraP2, band interpolation and Boltzmann transport (6 atoms, 3 bands, 727 irreducible k-points): 25 s on 4 vCPUs (AMD EPYC).", "Together these used 13 vCPU-minutes."]}}